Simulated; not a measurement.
{"molecule": "ReOBr", "what": "How bromooxorhenium ionises, takes up an electron and breaks into ions, in the gas", "formula": "BrORe", "about": "Each species is calculated as one molecule in vacuum, in its lowest form found. Molecules are chosen to fill series, and some have never been made.", "series": ["The ions of MOBr, in the gas", "The ions of Re(O)X, in the gas", "The ions of ReOₙBr, in the gas", "Ions by the loss of O from MOBr, in the gas", "Ions by the loss of O from Re(O)X, in the gas", "Ions by the loss of O from ReOₙBr, in the gas", "Ions by the loss of Br from MOBr, in the gas", "Ions by the loss of X from Re(O)X, in the gas", "Ions by the loss of Br from ReOₙBr, in the gas"], "method": {"program": "PySCF 2.15.1, with density fitting. Our own code converges most of its orbitals, by direct minimisation, moves the atoms, and does some of its sums in a faster order.", "structures": "Relaxed in ωB97X-D3(BJ) and def2-TZVP (def2-SVP on C and H past 12 atoms), with core potentials beyond Kr, and with diffuse s and p functions for an anion. Differences of its forces gave the harmonic vibrations. Hirshfeld's charges and spins rest on spherical, spin-restricted Hartree–Fock atoms in their ground configurations, with fractional fillings.", "search": "A neutral's shapes, conformers and spins were searched with the learned potential OrbMol-v2, and then with DFT. Each ion was relaxed in its likely spins, first in def2-SVP, from the neutral's structure, from forms that the potential proposed and, with up to 8 atoms, from stretched and bent ones. It's the lowest form that any start reached, even if its bonds changed. Other isomers weren't searched for, and may lie lower.", "energies": "Differences of single points on those structures, with all electrons and scalar relativity (X2C), in x2c-TZVPPall with diffuse s, p and d functions (on H, x2c-TZVPall with a diffuse s). Each electronic state is the lowest found in ωB97X-D3(BJ), and the other methods start from it. Open shells are unrestricted, and so is a singlet where that was found to lower it. The main method is ωB97M-V, whose VV10 term is added after convergence, and B2GP-PLYP is a double hybrid. Each species has the spin that is lowest in ωB97M-V, unless all three other functionals put another lower. PBE0, and r²SCAN more so, tend to spread a hole or an extra electron too widely, which makes such ions too stable. An anion counts only if it holds its electron, in ωB97M-V and at its own structure, since the energy of one that doesn't depends on the basis.", "CCSD(T)": "On BHandHLYP's determinant of the same state, in x2c-QZVPPall with diffuse s to f functions (on H, x2c-TZVPPall with diffuse s and p). The empty orbitals are cut to the natural ones with fillings over about 10⁻⁴, and MP2 adds the rest. The valence is correlated, with the outer core of groups 1 to 12 and the filled d shell of groups 13 and 14. It isn't extrapolated to a complete basis.", "shared_terms": "Every method's value includes the same spin–orbit shift, from two-component X2C with Boettger's screening, in a split-valence basis, with 30% exact and 70% non-collinear Slater exchange, whose spin part is scaled where a transition metal's spin would otherwise change. In tests that scaling itself lowered a state by up to 0.14 eV (2% of an ionisation energy), and which states had it isn't recorded. The shift can also miss much of a degenerate level's lowering, which matters most in small radicals of heavy metals. Adiabatic values and thresholds are for 0 K, with the same unscaled zero-point energies. Vertical ones have none. An affinity is positive where the anion lies below the neutral.", "neutrals_whose_search_was_refined_in_PBE0-D3(BJ)_in_dft": ["ReBr"]}, "checks_against_measurements": ["On 24 measured vertical ionisation energies of transition metals' compounds (d⁰ and d¹⁰ halides and oxides, metallocenes and two carbonyls), ωB97M-V is off by a mean of 0.22 eV (2.3%), which passes the limit of 5% that was set beforehand, as do its trends. It had no case like this one, so this counts as unchecked.", "On 23 measured adiabatic ionisation energies of transition metals' compounds (small oxides, carbonyls, Cp compounds and three monofluorides), ωB97M-V is off by a mean of 0.22 eV (2.9%), which passes the limit of 5% that was set beforehand, as do its trends. It had no case like this one, so this counts as unchecked.", "On 36 measured adiabatic electron affinities of transition metals' compounds (mostly oxides and carbonyls, with only two halides), ωB97M-V is off by a mean of 0.20 eV (9.8%), which passes the limit of 12% that was set beforehand, as do its trends. It had no case like this one, so this counts as unchecked.", "On 14 measured vertical detachment energies (two thirds of them of metal halides' closed-shell anions), ωB97M-V is off by a mean of 0.13 eV (2.7%), but that is too few to judge. It gave no value for 1 more. Its mean signed error is -2.0%, and its largest is 0.22 eV. Its differences between related molecules are 17% off, and 5 of the 5 that are clearly not zero have the right sign. The other methods' mean errors are PBE0-D3(BJ) 11.1% on 14, r²SCAN-D4 15.0% on 14, B2GP-PLYP-D3(BJ) 5.4% on 14, CCSD(T) 1.2% on 14.", "On 16 measured thresholds of dissociative ionisation (of halomethanes, three hydrides and three carbonyls), ωB97M-V is off by a mean of 0.25 eV (2.1%), which passes the limit of 3% that was set beforehand, as do its trends. It had no case like this one, so this counts as unchecked.", "Vertical affinities and the other thresholds have no check of their own."], "check_of_the_search": "120 of these molecules, of up to 25 atoms, were drawn at random and calculated again from other starts, with twice the search. Of 63 main-group ones, 59 kept their ionisation energies and adiabatic affinity within 0.05 eV (about 0.5% of an ionisation energy), and in 1 a value changed by over 0.2 eV or only one search found the ion. Of 57 with a transition metal, 54 kept their ionisation energies and adiabatic affinity within 0.05 eV (about 0.5% of an ionisation energy), and in none a value changed by over 0.2 eV or only one search found the ion.", "check_in_a_second_code": "Psi4 1.11 repeated ωB97M-V's single points for 56 small molecules drawn at random, from its own first guess and with no search for the electronic state. Of 99 adiabatic ionisation energies and affinities, 88 agree within 0.02 eV (about 0.2% of an ionisation energy, or 1% of an affinity), and 9 differ by over 0.1 eV. In 8 of those Psi4's total energies are the higher, as they would be if it stopped in a higher state. The median difference is 0.3 meV. ", "doubts": ["Some of these results are doubtful; see the notes after them."], "ionisation": {"vertical_ionisation_energy": {"eV": {"ωB97M-V": 8.98, "PBE0-D3(BJ)": 8.75, "r²SCAN-D4": 8.68, "B2GP-PLYP-D3(BJ)": 8.92, "CCSD(T)": 8.8}, "agreement": "They agree on its sign, and span 0.30 eV (3% of ωB97M-V's).", "of_which_eV": {"spin–orbit": 0.26}}, "adiabatic_ionisation_energy": {"eV": {"ωB97M-V": 8.93, "PBE0-D3(BJ)": 8.71, "r²SCAN-D4": 8.66, "B2GP-PLYP-D3(BJ)": 8.87, "CCSD(T)": 8.79}, "agreement": "They agree on its sign, and span 0.27 eV (3% of ωB97M-V's).", "of_which_eV": {"zero-point": 0.0, "spin–orbit": 0.25}}, "the_ion's_relaxation_from_the_neutral's_structure_in_ωB97M-V_eV": -0.04, "the_orbital_that_is_emptied_in_ωB97M-V": {"percent_on": {"Re 5d": 63, "Re 6s": 33}, "rms_radius_Å": 1.4, "without_that_electron_it_is_a": "quartet"}}, "attachment": {"vertical_electron_affinity": {"eV": {"ωB97M-V": 1.83, "PBE0-D3(BJ)": 1.74, "r²SCAN-D4": 1.71, "B2GP-PLYP-D3(BJ)": 1.75, "CCSD(T)": 1.84}, "agreement": "They agree on its sign, and span 0.13 eV (7% of ωB97M-V's).", "of_which_eV": {"spin–orbit": 0.02}}, "adiabatic_electron_affinity": {"eV": {"ωB97M-V": 2.16, "PBE0-D3(BJ)": 2.01, "r²SCAN-D4": 1.97, "B2GP-PLYP-D3(BJ)": 2.14, "CCSD(T)": 2.23}, "agreement": "They agree on its sign, and span 0.26 eV (12% of ωB97M-V's).", "of_which_eV": {"zero-point": 0.02, "spin–orbit": 0.09}}, "anion's_vertical_detachment_energy": {"eV": {"ωB97M-V": 2.34, "PBE0-D3(BJ)": 2.2, "r²SCAN-D4": 2.18, "B2GP-PLYP-D3(BJ)": 2.32, "CCSD(T)": 2.38}, "agreement": "They agree on its sign, and span 0.20 eV (9% of ωB97M-V's).", "of_which_eV": {"spin–orbit": -0.03}}, "the_ion's_relaxation_from_the_neutral's_structure_in_ωB97M-V_eV": -0.25, "the_extra_electron's_orbital_in_the_relaxed_anion_in_ωB97M-V": {"percent_on": {"Re 6s": 60, "Re 5d": 32, "O 2p": 6}, "rms_radius_Å": 1.8, "without_that_electron_it_is_a": "triplet"}}, "breaking": {"a_threshold_is": "The least energy that an electron has to bring, for two parts at rest in their lowest forms. An ion can appear later than that, since no barrier or rate of breaking is calculated, and attachment happens only at the molecule's resonances, which aren't calculated either. A negative threshold means that the step gives out energy. To break a bond into neutrals or an ion pair, an electron usually has to excite the molecule first, which can take several eV more than the energy given. Only the breaks that are listed were calculated, and another, such as one within a ligand or the loss of H2 or HX, may need less.", "breaks": [{"parts": [{"species": "ReBr", "name": "rhenium monobromide", "spins": {"ReBr": "septet", "ReBr⁺": "sextet", "ReBr⁻": "sextet"}, "in_ωB97M-V_eV": {"adiabatic ionisation energy": 7.62, "adiabatic electron affinity": 2.05}}, {"species": "O", "name": "oxygen atom", "spins": {"O": "triplet", "O⁺": "quartet", "O⁻": "doublet"}, "in_ωB97M-V_eV": {"adiabatic ionisation energy": 13.79, "adiabatic electron affinity": 1.47}}], "thresholds": [{"bond dissociation energy at 0 K": "ReOBr → ReBr + O", "eV": {"ωB97M-V": 6.72, "PBE0-D3(BJ)": 6.55, "r²SCAN-D4": 6.99, "B2GP-PLYP-D3(BJ)": 7.06, "CCSD(T)": 6.64}, "agreement": "They agree on its sign, and span 0.51 eV (8% of ωB97M-V's).", "of_which_eV": {"zero-point": -0.08, "spin–orbit": 0.4}}, {"dissociative ionisation": "e⁻ + ReOBr → ReBr⁺ + O + 2 e⁻", "eV": {"ωB97M-V": 14.35, "PBE0-D3(BJ)": 14.13, "r²SCAN-D4": 14.6, "B2GP-PLYP-D3(BJ)": 14.6, "CCSD(T)": 14.35}, "agreement": "They agree on its sign, and span 0.47 eV (3% of ωB97M-V's).", "of_which_eV": {"zero-point": -0.07, "spin–orbit": 0.38}, "dissociation_energy_of_ReOBr⁺_into_these_in_ωB97M-V_eV": 5.41}, {"dissociative ionisation": "e⁻ + ReOBr → ReBr + O⁺ + 2 e⁻", "eV": {"ωB97M-V": 20.51, "PBE0-D3(BJ)": 20.38, "r²SCAN-D4": 20.68, "B2GP-PLYP-D3(BJ)": 20.71, "CCSD(T)": 20.15}, "agreement": "They agree on its sign, and span 0.56 eV (3% of ωB97M-V's).", "of_which_eV": {"zero-point": -0.08, "spin–orbit": 0.4}, "dissociation_energy_of_ReOBr⁺_into_these_in_ωB97M-V_eV": 11.58}, {"dissociative attachment": "e⁻ + ReOBr → ReBr⁻ + O", "eV": {"ωB97M-V": 4.67, "PBE0-D3(BJ)": 4.86, "r²SCAN-D4": 5.38, "B2GP-PLYP-D3(BJ)": 5.12, "CCSD(T)": 4.73}, "agreement": "They agree on its sign, and span 0.71 eV (15% of ωB97M-V's).", "of_which_eV": {"zero-point": -0.08, "spin–orbit": 0.39}, "dissociation_energy_of_ReOBr⁻_into_these_in_ωB97M-V_eV": 6.83}, {"dissociative attachment": "e⁻ + ReOBr → ReBr + O⁻", "eV": {"ωB97M-V": 5.26, "PBE0-D3(BJ)": 5.18, "r²SCAN-D4": 5.5, "B2GP-PLYP-D3(BJ)": 5.69, "CCSD(T)": 5.25}, "agreement": "They agree on its sign, and span 0.51 eV (10% of ωB97M-V's).", "of_which_eV": {"zero-point": -0.08, "spin–orbit": 0.4}, "dissociation_energy_of_ReOBr⁻_into_these_in_ωB97M-V_eV": 7.41}, {"ion pair": "e⁻ + ReOBr → ReBr⁺ + O⁻ + e⁻", "eV": {"ωB97M-V": 12.88, "PBE0-D3(BJ)": 12.77, "r²SCAN-D4": 13.11, "B2GP-PLYP-D3(BJ)": 13.23, "CCSD(T)": 12.96}, "agreement": "They agree on its sign, and span 0.46 eV (4% of ωB97M-V's).", "of_which_eV": {"zero-point": -0.07, "spin–orbit": 0.38}}]}, {"parts": [{"species": "ReO", "name": "rhenium monoxide", "spins": {"ReO": "quartet", "ReO⁺": "quintet", "ReO⁻": "quintet"}, "in_ωB97M-V_eV": {"adiabatic ionisation energy": 8.53, "adiabatic electron affinity": 1.71}}, {"species": "Br", "name": "bromine atom", "spins": {"Br": "doublet", "Br⁺": "triplet", "Br⁻": "singlet"}, "in_ωB97M-V_eV": {"adiabatic ionisation energy": 11.71, "adiabatic electron affinity": 3.23}}], "thresholds": [{"bond dissociation energy at 0 K": "ReOBr → ReO + Br", "eV": {"ωB97M-V": 4.0, "PBE0-D3(BJ)": 4.2, "r²SCAN-D4": 4.37, "B2GP-PLYP-D3(BJ)": 4.22, "CCSD(T)": 4.0}, "agreement": "They agree on its sign, and span 0.37 eV (9% of ωB97M-V's).", "of_which_eV": {"zero-point": -0.03}}, {"dissociative ionisation": "e⁻ + ReOBr → ReO⁺ + Br + 2 e⁻", "eV": {"ωB97M-V": 12.62, "PBE0-D3(BJ)": 12.54, "r²SCAN-D4": 12.69, "B2GP-PLYP-D3(BJ)": 12.99, "CCSD(T)": 12.49}, "agreement": "They agree on its sign, and span 0.50 eV (4% of ωB97M-V's).", "of_which_eV": {"zero-point": -0.03, "spin–orbit": 0.1}, "dissociation_energy_of_ReOBr⁺_into_these_in_ωB97M-V_eV": 3.69}, {"dissociative ionisation": "e⁻ + ReOBr → ReO + Br⁺ + 2 e⁻", "eV": {"ωB97M-V": 15.76, "PBE0-D3(BJ)": 16.0, "r²SCAN-D4": 16.23, "B2GP-PLYP-D3(BJ)": 15.95, "CCSD(T)": 15.73}, "agreement": "They agree on its sign, and span 0.50 eV (3% of ωB97M-V's).", "of_which_eV": {"zero-point": -0.03}, "dissociation_energy_of_ReOBr⁺_into_these_in_ωB97M-V_eV": 7.07}, {"dissociative attachment": "e⁻ + ReOBr → ReO⁻ + Br", "eV": {"ωB97M-V": 2.39, "PBE0-D3(BJ)": 2.63, "r²SCAN-D4": 2.85, "B2GP-PLYP-D3(BJ)": 2.75, "CCSD(T)": 2.46}, "agreement": "They agree on its sign, and span 0.46 eV (19% of ωB97M-V's).", "of_which_eV": {"zero-point": -0.04, "spin–orbit": 0.11}, "dissociation_energy_of_ReOBr⁻_into_these_in_ωB97M-V_eV": 4.55}, {"dissociative attachment": "e⁻ + ReOBr → ReO + Br⁻", "eV": {"ωB97M-V": 0.61, "PBE0-D3(BJ)": 0.78, "r²SCAN-D4": 0.89, "B2GP-PLYP-D3(BJ)": 0.84, "CCSD(T)": 0.59}, "agreement": "They agree on its sign, and span 0.30 eV (49% of ωB97M-V's).", "of_which_eV": {"zero-point": -0.03}, "dissociation_energy_of_ReOBr⁻_into_these_in_ωB97M-V_eV": 2.68}, {"ion pair": "e⁻ + ReOBr → ReO⁺ + Br⁻ + e⁻", "eV": {"ωB97M-V": 9.39, "PBE0-D3(BJ)": 9.28, "r²SCAN-D4": 9.36, "B2GP-PLYP-D3(BJ)": 9.76, "CCSD(T)": 9.23}, "agreement": "They agree on its sign, and span 0.53 eV (6% of ωB97M-V's).", "of_which_eV": {"zero-point": -0.03, "spin–orbit": 0.26}}]}], "notes": ["In ωB97M-V the lowest dissociative ionisation here is e⁻ + ReOBr → ReO⁺ + Br + 2 e⁻, at 12.62 eV. It's the lowest in the other methods too.", "In ωB97M-V the lowest dissociative attachment here is e⁻ + ReOBr → ReO + Br⁻, at 0.61 eV. It's the lowest in the other methods too."]}, "structures": [{"species": "ReOBr", "spin": "triplet", "⟨S²⟩_in_ωB97M-V": 2.01, "spins_relaxed": ["singlet", "triplet", "quintet"], "electronic_energies_of_other_low_spins_over_this_one_eV": {"singlet": {"ωB97M-V": 0.35, "PBE0-D3(BJ)": 0.35, "r²SCAN-D4": 0.25, "B2GP-PLYP-D3(BJ)": 0.36, "note": "This is a mixture of spins (⟨S²⟩ is 1.03 in ωB97M-V), so the pure singlet's gap may differ much. It's probably about twice as large."}, "quintet": {"ωB97M-V": 0.37, "PBE0-D3(BJ)": 0.2, "r²SCAN-D4": 0.24, "B2GP-PLYP-D3(BJ)": 0.41}}, "starts_relaxed": {"by the learned potential": 30, "by DFT": 15}, "in_ωB97X-D3(BJ)": {"parts": [{"part": "Re", "count": 1, "Hirshfeld_charge_e": 0.35, "Hirshfeld_spin": 1.9}, {"part": "O", "count": 1, "distances_Å": {"Re–O": 1.656}, "Hirshfeld_charge_e": -0.24, "Hirshfeld_spin": 0.02}, {"part": "Br", "count": 1, "distances_Å": {"Re–Br": 2.356}, "Hirshfeld_charge_e": -0.1, "Hirshfeld_spin": 0.08}], "angles_degrees": {"Br–Re–O": [132]}, "zero_point_energy_eV": 0.094, "harmonic_wavenumbers_cm⁻¹": "139 290 1094", "atoms_Å": "Re 0.000 0.000 0.000; O -0.077 0.880 1.400; Br 1.599 -1.525 -0.818"}}, {"species": "ReOBr⁺", "spin": "quartet", "⟨S²⟩_in_ωB97M-V": 3.77, "spins_relaxed": ["doublet", "quartet"], "electronic_energies_of_other_low_spins_over_this_one_eV": {"doublet": {"ωB97M-V": 0.28, "PBE0-D3(BJ)": 0.42, "r²SCAN-D4": 0.37, "B2GP-PLYP-D3(BJ)": 0.23, "note": "This is a mixture of spins (⟨S²⟩ is 1.21 in ωB97M-V), so the pure doublet's gap may differ much."}}, "starts_relaxed": {"by the learned potential": 40, "by DFT": 16}, "in_ωB97X-D3(BJ)": {"parts": [{"part": "Re", "count": 1, "Hirshfeld_charge_e": 0.94, "Hirshfeld_spin": 2.81}, {"part": "O", "count": 1, "distances_Å": {"Re–O": 1.647}, "Hirshfeld_charge_e": -0.11, "Hirshfeld_spin": 0.03}, {"part": "Br", "count": 1, "distances_Å": {"Re–Br": 2.301}, "Hirshfeld_charge_e": 0.17, "Hirshfeld_spin": 0.16}], "angles_degrees": {"Br–Re–O": [130]}, "zero_point_energy_eV": 0.099, "harmonic_wavenumbers_cm⁻¹": "148 335 1118", "atoms_Å": "Re 0.000 0.000 0.000; O -0.047 0.894 1.383; Br 1.610 -1.463 -0.751"}}, {"species": "ReOBr⁻", "spin": "doublet", "⟨S²⟩_in_ωB97M-V": 0.76, "spins_relaxed": ["doublet", "quartet", "sextet"], "electronic_energies_of_other_low_spins_over_this_one_eV": {"quartet": {"ωB97M-V": 0.16, "PBE0-D3(BJ)": 0.18, "r²SCAN-D4": 0.31, "B2GP-PLYP-D3(BJ)": 0.36}}, "starts_relaxed": {"by the learned potential": 60, "by DFT": 24}, "in_ωB97X-D3(BJ)": {"parts": [{"part": "Re", "count": 1, "Hirshfeld_charge_e": -0.24, "Hirshfeld_spin": 1.04}, {"part": "O", "count": 1, "distances_Å": {"Re–O": 1.691}, "Hirshfeld_charge_e": -0.39, "Hirshfeld_spin": -0.04}, {"part": "Br", "count": 1, "distances_Å": {"Re–Br": 2.484}, "Hirshfeld_charge_e": -0.37, "Hirshfeld_spin": 0.0}], "angles_degrees": {"Br–Re–O": [171]}, "zero_point_energy_eV": 0.078, "harmonic_wavenumbers_cm⁻¹": "21 220 1024", "atoms_Å": "Re 0.000 0.000 0.000; O 0.935 -1.408 0.057; Br -1.376 2.016 -0.462"}}], "notes_on_the_results": {"doubts": ["ωB97M-V is 0.37 eV from CCSD(T) for e⁻ + ReOBr → ReBr + O⁺ + 2 e⁻, so the main value is unsure.", "CCSD(T) is unsure, since its triples move it by 0.89 eV for e⁻ + ReOBr → ReBr + O⁺ + 2 e⁻ (and over 0.6 eV for 5 more thresholds).", "The spin–orbit shift, which is only rough for a transition metal's ions, is 0.40 eV for e⁻ + ReOBr → ReBr + O⁺ + 2 e⁻ (and over 0.3 eV for 5 more thresholds).", "The methods disagree on the spin of ReBr: the quintet is lower in ωB97M-V, by up to 0.07 eV. The relaxed ReBr is taken as the septet in every method.", "The methods disagree on the spin of ReO: the doublet is lower in r²SCAN-D4, by up to 0.04 eV. The relaxed ReO is taken as the quartet in every method.", "The methods disagree on the spin of ReO: the sextet is lower in PBE0-D3(BJ) and r²SCAN-D4, by up to 0.15 eV. The relaxed ReO is taken as the quartet in every method.", "The run of ReO with spin–orbit coupling didn't converge in its own spin, so its values lack that shift.", "The methods disagree on the spin of ReO⁺: the triplet is lower in B2GP-PLYP-D3(BJ), by up to 0.37 eV. The relaxed ReO⁺ is taken as the quintet in every method.", "The methods disagree on the spin of ReO⁺: the singlet is lower in B2GP-PLYP-D3(BJ), by up to 0.14 eV. The relaxed ReO⁺ is taken as the quintet in every method.", "In the reference determinant of B2GP-PLYP-D3(BJ), ReOBr⁻ at the neutral's structure is a mixture of spins (⟨S²⟩ is 1.01, against 0.75 for a pure doublet), which makes B2GP-PLYP-D3(BJ) less sure.", "In r²SCAN-D4, ReOBr at the anion's structure slid away from the electronic state that it started in."]}, "run_times": ["search over shapes, conformers and spins, with the learned potential OrbMol-v2, 2 runs (2 to 3 atoms): 13 to 16 s each on 4 vCPUs (AMD EPYC).", "ωB97X-D3(BJ) relaxations of a neutral species, with its vibrations, and its single points in four functionals and with spin–orbit coupling, and its ions at that structure, its Hartree–Fock orbitals and its dipole in small fields, in PySCF, 5 runs (1 to 3 atoms): 18 to 1,665 s each on 4 vCPUs (AMD EPYC).", "CCSD(T) in a quadruple-zeta basis, in PySCF, 12 runs (2 to 3 atoms): 59 to 446 s each on 8 vCPUs (AMD EPYC).", "search over the ions' shapes, conformers and spins, with the learned potential OrbMol-v2 (3 atoms): 17 s on 4 vCPUs (AMD EPYC).", "ωB97X-D3(BJ) relaxations of a cation, with its vibrations, and its single points in four functionals and with spin–orbit coupling, in PySCF, 5 runs (1 to 3 atoms): 7 to 903 s each on 4 vCPUs (AMD EPYC).", "ωB97X-D3(BJ) relaxations of an anion, with its vibrations, and its single points in four functionals and with spin–orbit coupling, in PySCF, 5 runs (1 to 3 atoms): 10 to 1,455 s each on 4 vCPUs (AMD EPYC).", "CCSD(T) in a quadruple-zeta basis, in PySCF, 6 runs (1 atoms): 5 to 16 s each on 4 vCPUs (AMD EPYC)."]}